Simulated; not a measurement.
{"formula": "C10H12MnN2O8S2", "space_group": "P2_1/c", "property": "effective masses", "method": {"name": "r²SCAN+rVV10 without spin–orbit coupling or phonons, as the bare bands' conductivity masses, averaged over each edge's carriers at 300 K", "program": "The DFT code and BoltzTraP2 26.3.1"}, "notes": ["A carrier's mass is the harmonic mean over directions.", "The distance to the next band is the least at one k-point, among the states within 0.1 eV of the edge.", "A density-of-states mass is that of one band with both spins which would hold as many carriers.", "The moments are held in their order, which a real crystal may have lost at 300 K. Another order, even of nearly the same energy, can halve or double a heavy mass.", "Values are capped at 50 mₑ. A heavier mass is only rough, and the interpolation's noise can make it far too light.", "The remaining notes are on the crystal's structure and ground state.", "Without a U, the gap in r²SCAN+rVV10 of a compound with moments on an open d shell can be several times too narrow.", "r²SCAN+rVV10 can choose the wrong magnetic order, or give one to a crystal that really has none."], "caution": "Some of these results are doubtful; see the notes after them.", "structure": {"cell": {"a": 7.616, "b": 12.979, "c": 6.978, "beta": 94.98}, "sites": [["N", "4e", 0.2023, 0.1174, 0.1149], ["H", "4e", 0.0265, 0.2371, 0.0609], ["H", "4e", 0.1158, 0.6627, 0.7231], ["H", "4e", 0.1438, 0.5696, 0.8628], ["H", "4e", 0.2467, 0.1245, 0.6334], ["H", "4e", 0.397, 0.0088, 0.179], ["H", "4e", 0.4403, 0.675, 0.7656], ["Mn", "2a", 0, 0, 0], ["C", "4e", 0.1624, 0.2181, 0.1047], ["C", "4e", 0.2858, 0.2046, 0.6454], ["C", "4e", 0.3685, 0.0906, 0.1703], ["C", "4e", 0.4583, 0.2323, 0.7012], ["C", "4e", 0.5008, 0.6635, 0.2848], ["O", "4e", 0.0698, 0.5944, 0.7501], ["O", "4e", 0.1888, 0.7157, 0.1442], ["O", "4e", 0.2173, 0.5786, 0.3849], ["O", "4e", 0.297, 0.5465, 0.0601], ["S", "4e", 0.2832, 0.6232, 0.2112]], "relaxed_in": "r²SCAN+rVV10", "starting_structure": "a measured one from the Crystallography Open Database"}, "values": {"electron_mass_mₑ": 7.3, "electron_masses_by_direction_mₑ": {"at 5° from a": 5.1, "along b": 6.2, "at 5° from the normal to the ab plane": 18}, "electron_density_of_states_mass_mₑ": 5.4, "effective_density_of_conduction_states_at_300_K_per_cm3": 3.2e+20, "conduction_bottom_at": "Γ", "distance_to_the_next_conduction_band_of_its_spin_eV": 0.0, "distance_to_the_conduction_bottom_of_the_other_spin_eV": 0.12, "hole_mass_mₑ": 28, "hole_masses_by_direction_mₑ": {"at 3° from the normal to the bc plane": 14, "along b": 48, "at 3° from c": "over 50"}, "hole_density_of_states_mass_mₑ": 9.6, "effective_density_of_valence_states_at_300_K_per_cm3": 7.5e+20, "valence_top_at": "Γ", "distance_to_the_next_valence_band_of_its_spin_eV": 0.0, "distance_to_the_valence_top_of_the_other_spin_eV": 2.26}, "ground_state": {"method": "r²SCAN+rVV10", "program": "dft", "energy_above_hull_meV_per_atom": 204, "magnetic_order": "ferromagnetic", "kind_of_order_is_decided_in_this_method": false}, "notes_on_the_results": {"notes": ["Holes, whose edge lies at Γ: 13.9 mₑ at 3° from the normal to the bc plane, 48.3 along b and 79 at 3° from c, with a harmonic mean of 28.5. Their density-of-states mass, that of one band with both spins which would hold as many carriers as all their valleys do, is 9.62 mₑ. At the edge's own wavevector, the next band of its spin lies 0.02 eV lower. Among the states within 0.1 eV of the edge, that vertical distance falls to zero. The other spin's edge lies about 2.26 eV lower.", "The gap of these bands, 2.09 eV, is well under HSE06's, 3.81, so their edges may be other states than the real ones, or have other shapes.", "The remaining notes are on the crystal's structure and ground state.", "Its volume ends 6% smaller than in the measured structure from which it began. The calculation leaves out thermal and zero-point expansion.", "The magnetic order is undecided, since the lowest states are too close to rank with confidence."], "on_the_method": {"known_error": "We have no test on magnets or on bands as narrow as its electrons' and holes', whose masses depend strongly on the functional, and whose real carriers often hop as small polarons."}}, "run_times": {"this_property": ["r²SCAN+rVV10 single point with band energies, 6 runs (70 atoms, 60 k-points, spin-polarised): from 35 s (bands at 1 k-point) to 3.3 min (bands at 320 k-points) on 16 vCPUs (AMD EPYC), summing to 12 min.", "BoltzTraP2, band interpolation and Boltzmann transport (70 atoms, 12 bands, 355 irreducible k-points): 3 s on 4 vCPUs (AMD EPYC).", "Together these used 3.2 vCPU-hours."]}}